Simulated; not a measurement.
{"formula": "Dy2Cr2C3", "space_group": "C2/m", "property": "magnetic moments under pressure", "method": {"name": "r²SCAN, from cells of slightly less and more volume with the shape and atoms relaxed, at 0 K", "program": "our DFT code", "known_error": "In our tests of r²SCAN on three strongly magnetic metals, the net moment's fall with pressure was within 12% of the measured one in two of them, but three times too small in YFe₂, and in 29 crystals whose d ln m/d ln V was 1 or more, another meta-GGA found no magnetic order in half, and typically differed by a factor of two in the rest; none of those tests used our PAW files with 4f in the core."}, "notes": ["The remaining notes are on the crystal's structure and ground state.", "Dy is calculated as trivalent, with its 4f electrons held in the core, so their moment and levels are left out. Its PAW file is pslibrary's, regenerated with an added f projector that was set by agreement with VASP.", "r²SCAN can give a metal moments that are too large, or that the real one lacks, and can choose the wrong order."], "values": {"log_moment_slope_with_log_volume": 4.77, "hydrostatic_bulk_modulus_GPa": 157}, "structure": {"cell": {"a": 10.382, "b": 3.387, "c": 5.54, "beta": 105.72}, "sites": [["Dy", "4i", 0.3944, 0, 0.6828], ["Cr", "4i", 0.1563, 0, 0.8901], ["C", "2a", 0, 0, 0], ["C", "4i", 0.2869, 0, 0.2287]], "relaxed_in": "r²SCAN", "starting_structure": "a calculated one from the Materials Project"}, "ground_state": {"method": "r²SCAN", "program": "our DFT code", "energy_above_hull_meV_per_atom": 0, "magnetic_order_without_4f_moments": "antiferromagnetic"}, "notes_on_the_results": {"notes": ["With 2% less and more volume (steps of 0.02 in ln V), and the shape and atoms relaxed, in the same magnetic order, the pressure changes by +3.29 and −3.00 GPa, which is a bulk modulus of 157 GPa. Each 1% of volume changes a by 0.36%, b by 0.36% and c by 0.29%, and the angles too.", "The integral of the spin density's size, which is 0.33 μB per atom, changes by −9.45% when squeezed and by +9.62% when stretched, so d ln m/d ln V is 4.77."]}, "run_times": {"this_property": ["Our DFT code, r²SCAN relaxation in a fixed cell, 7 runs (14 atoms, 486 k-points, spin-polarised): from 34 s (2 steps) to 65 s (4 steps) on 16 vCPUs (AMD EPYC), summing to 5.2 min."]}}